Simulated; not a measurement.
{"series": "Crystals of Mo with 1 ligand bound by 1 N, 1 ligand bound by 2 N, 1 ligand bound by 5 C", "what_changes": "the ligands, or the crystal's form", "about": "These values are gathered from the members' own records, and the series may have further members that aren't given here. A pair of members is compared in the methods that have both. The methods disagree on it if two put it in opposite orders, each by more than any stated margin, and it's otherwise too close to tell if one is within that margin. Signs are counted likewise. A percentage is null where the mean size is within the margin. Agreement between methods doesn't show that they're right.", "quantities": [{"quantity": "the static energy of sublimation, in kJ/mol", "methods_and_checks": ["Plane-wave PAW DFT in VASP 6.6.1, at 520 eV, without spin–orbit coupling. rev-vdW-DF2 relaxed the crystal, with its cell and in its starting symmetry unless a mode at Γ proved clearly unstable, and the free molecule. r²SCAN-D4, r²SCAN+rVV10 and, in all but the dearest crystals, PBE0-D4 are single points on those structures. The compound is taken to stay this crystal and to evaporate whole: melting, other crystal forms, the loss of a ligand and decomposition weren't calculated, so a value doesn't show that it can be sublimed. In a check against measurements, rev-vdW-DF2 met our marks for enthalpies and temperatures, but missed our mark for changes between like compounds. They're mostly halides, carbonyls, cyclopentadienyls and β-diketonates, with no amide or alkoxide. Some vibrations, single points and gases' shapes were redone after its first scores. On 69 measured crystals the enthalpy's mean error was 13% in rev-vdW-DF2, 13% in r²SCAN-D4, 19% in r²SCAN+rVV10 and 11% in PBE0-D4, with biases of +8%, +3%, +17% and +3%. Part of that is the measurements', as two of one compound differ by 13% on average, in the 39 that have several. In rev-vdW-DF2 the change between 92 like pairs was off by 14 kJ/mol (81% of its mean size), with the right sign in 40 of the 53 changes of 10 kJ/mol or more. On 29, the kelvins at which a measured pressure is reached were off by 8%, 12%, 8% and 12%, in that order of methods, and the pressures by a mean 1.0, 1.6, 1.0 and 1.7 powers of ten. For the 16 metal-organics, hypothetical packings included, log10 of the calculated pressure over the measured one averaged +1.2, +1.9, +0.1 and +2.4, and 9 M(acac)3's entropies of sublimation were 12 to 20% too high, which r²SCAN+rVV10's high enthalpies offset. Hypothetical packings were off by 24% in 25 enthalpies and 15% in 6 temperatures, in rev-vdW-DF2. The worst temperature, ZrBr4's, was off by -44%."], "members": [{"member": "Mo(iPr-amd)(C5Me5)(NtBu) (iPr-amd is CC(C)N=C(C)[N-]C(C)C; C5Me5 is Cc1c(C)c(C)[c-](C)c1C; NtBu is CC(C)(C)[N-2]) in P2_12_12_1, COD 4083752", "rev-vdW-DF2": 132.4, "r²SCAN-D4": 113.9, "r²SCAN+rVV10": 135.0, "PBE0-D4": 106.4}, {"member": "Mo(iPr-amd)(C5Me5)(C3H9NSi) (iPr-amd is CC(C)N=C(C)[N-]C(C)C; C5Me5 is Cc1c(C)c(C)[c-](C)c1C; C3H9NSi is C[Si](C)(C)[N-2]) in P2_1/c, COD 4083750", "rev-vdW-DF2": 138.7, "r²SCAN-D4": 122.1, "r²SCAN+rVV10": 142.2, "PBE0-D4": 115.2}], "agreement": {"margin": 2.0, "all methods": {"on_each_member's_sign": {"agree": 2, "disagree": 0}, "on_each_pair's_order": {"agree": 1, "disagree": 0}}, "r²SCAN-D4 against rev-vdW-DF2": {"on_each_member's_sign": {"agree": 2, "disagree": 0}, "on_each_pair's_order": {"agree": 1, "disagree": 0}, "mean_difference": -17.5, "mean_absolute_difference_as_percent_of_the_mean_size": 12.9, "mean_absolute_difference_in_changes_between_members_as_percent_of_their_mean_size": 30.2}, "r²SCAN+rVV10 against rev-vdW-DF2": {"on_each_member's_sign": {"agree": 2, "disagree": 0}, "on_each_pair's_order": {"agree": 1, "disagree": 0}, "mean_difference": 3.05, "mean_absolute_difference_as_percent_of_the_mean_size": 2.3, "mean_absolute_difference_in_changes_between_members_as_percent_of_their_mean_size": 14.3}, "PBE0-D4 against rev-vdW-DF2": {"on_each_member's_sign": {"agree": 2, "disagree": 0}, "on_each_pair's_order": {"agree": 1, "disagree": 0}, "mean_difference": -24.7, "mean_absolute_difference_as_percent_of_the_mean_size": 18.3, "mean_absolute_difference_in_changes_between_members_as_percent_of_their_mean_size": 39.7}}}]}